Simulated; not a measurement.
{"formula": "Sc5Ge4", "space_group": "C2/m", "property": "magnetic moments under pressure", "method": {"name": "r²SCAN, from cells of slightly less and more volume with the shape and atoms relaxed, at 0 K", "program": "dft", "known_error": "In our tests of r²SCAN on three strongly magnetic metals, the net moment's fall with pressure was within 12% of the measured one in two of them, but three times too small in YFe₂, and in 29 crystals whose d ln m/d ln V was 1 or more, another meta-GGA found no magnetic order in half, and typically differed by a factor of two in the rest."}, "caution": "The crystal's structure or ground state is in some doubt; see the notes after the results.", "values": {"log_moment_slope_with_log_volume": 0.75, "hydrostatic_bulk_modulus_GPa": 89.8}, "structure": {"cell": {"a": 10.14, "b": 4.078, "c": 9.277, "beta": 112.58}, "sites": [["Sc", "2a", 0, 0, 0], ["Sc", "4i", 0.0944, 0, 0.3899], ["Sc", "4i", 0.2449, 0, 0.8319], ["Ge", "4i", 0.3652, 0, 0.3903], ["Ge", "4i", 0.4537, 0, 0.1618]], "relaxed_in": "r²SCAN", "starting_structure": "a calculated one from the Alexandria database"}, "ground_state": {"method": "r²SCAN", "program": "dft", "energy_above_hull_meV_per_atom": 89, "magnetic_order": "ferromagnetic"}, "notes_on_the_results": {"notes": ["With 2% less and more volume (steps of 0.02 in ln V), and the shape and atoms relaxed, in the same magnetic order, the pressure changes by +1.87 and −1.72 GPa, which is a bulk modulus of 89.8 GPa. Each 1% of volume changes a by 0.39%, b by 0.28% and c by 0.31%, and the angles too.", "The integral of the spin density's size, which is 0.17 μB per atom, changes by −1.61% when squeezed and by +1.41% when stretched, so d ln m/d ln V is 0.75. The net moment changes by −0.015 and +0.013 μB per formula unit.", "The remaining notes are on the crystal's structure and ground state.", "The crystal lies 89 meV per atom above another structure of this formula, one from the Materials Project in space group Pnma.", "DFT often gives a metal weak moments that the real one lacks, so this one's may not be real."]}, "run_times": {"this_property": ["r²SCAN relaxation in a fixed cell, 7 runs (9 atoms, 540 k-points, spin-polarised): from 44 s (2 steps) to 62 s (3 steps) on 16 vCPUs (AMD EPYC), summing to 6.3 min."]}}